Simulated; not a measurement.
{"formula": "BiInO3", "space_group": "R3c", "property": "electronic permittivity and Born charges", "method": {"name": "HSE06 perturbation theory, with the ions held, on the structure from r²SCAN", "program": "dft", "known_error": "In our tests of HSE06 on 19 crystals without moments, the electronic permittivity was typically 2% from the measured one, and at worst 35% too low."}, "notes": ["The indices and the reflectance, at normal incidence, hold well below the gap and above the vibrations, and the polarisability is by Clausius and Mossotti's relation. A single permittivity is a mean over directions, and the single index and the reflectance follow from the mean electronic permittivity. The principal indices are listed lowest first, and the birefringence is their spread.", "Tensors have x along a and y in the plane of a and b, and a Born tensor is that of the atom at its site's listed position, with a row for each direction of the field.", "The structure's stability wasn't tested in HSE06.", "The values leave out spin–orbit coupling.", "The remaining notes are on the crystal's structure and ground state.", "With spin–orbit coupling a gap in r²SCAN is usually too narrow, so it needn't be nearer the real one than the gap without."], "structure": {"cell": {"a": 5.862, "c": 14.612}, "sites": [["Bi", "6a", 0, 0, 0], ["In", "6a", 0, 0, 0.2165], ["O", "18b", 0.0931, 0.3679, 0.2753]], "relaxed_in": "r²SCAN", "starting_structure": "a calculated one from the Alexandria database"}, "values": {"electronic_permittivity": 5.03, "refractive_index": 2.24, "principal_refractive_indices": [2.198, 2.266, 2.266], "birefringence": 0.068, "reflectance_below_the_gap": 0.147, "electronic_polarisability_Å3_per_formula_unit": 9.92, "electronic_permittivity_tensor": [[5.13, 0, 0], [0, 5.13, 0], [0, 0, 4.83]], "born_charges_e": [{"site": "Bi", "mean": 4.47, "tensor": [[4.56, -0.4, 0], [0.4, 4.56, 0], [0, 0, 4.3]]}, {"site": "In", "mean": 3.43, "tensor": [[3.5, 0.06, 0], [-0.06, 3.5, 0], [0, 0, 3.29]]}, {"site": "O", "mean": -2.63, "tensor": [[-2.55, -0.46, 0.84], [-0.26, -2.82, 0.37], [0.8, 0.09, -2.53]]}]}, "ground_state": {"method": "r²SCAN", "program": "dft", "energy_above_hull_meV_per_atom": 31, "magnetic_order": "none"}, "notes_on_the_results": {"notes": ["The remaining notes are on the crystal's structure and ground state.", "Without spin–orbit coupling, a wide gap in r²SCAN of an oxide of Bi is typically within about 10% of the measured edge of absorption."]}, "run_times": {"this_property": ["HSE06 single point (10 atoms, 16 k-points): 8 s on 16 vCPUs (AMD EPYC).", "HSE06 DFPT permittivity and Born charges with their ground state (10 atoms, 16 k-points, further k-points of its own for the field's response): 26 s on 16 vCPUs (AMD EPYC).", "Together these used 9.1 vCPU-minutes."]}}